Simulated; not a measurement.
{"formula": "LiTbGe", "space_group": "P-62m", "property": "Bader charges", "method": {"name": "r²SCAN, with Bader's analysis of the density", "program": "our DFT code", "known_error": "In our tests on ten compounds of lanthanides with 4f in the core, our DFT code's charge on the lanthanide was 0.03 to 0.08 e higher than VASP's, and no other element's differed by more."}, "notes": ["Sites are numbered by element in the order of the structure's list, and are given only where an element's atoms differ by 0.05 e or more.", "A Bader charge is not an oxidation state: in a salt it's usually smaller, and in an alloy it also counts how the atoms share the space.", "Our own script averages the atoms' charges, and gives any maximum of the density on a bond between two like atoms of a non-metal or metalloid to those atoms.", "Electrons between the atoms, as in an electride, count as an atom's unless the density has a maximum there.", "The remaining notes are on the crystal's structure and ground state.", "Tb is calculated as trivalent, with its 4f electrons held in the core, so their moment and levels are left out. Its PAW file is pslibrary's, regenerated with an added f projector that was set by agreement with VASP."], "caution": "The crystal's structure or ground state is in some doubt; see the notes after the results.", "values": {"mean_charges_e": {"Li": 0.84, "Tb": 1.46, "Ge": -2.3}, "charges_of_unlike_sites_e": {"Ge1": -2.44, "Ge2": -2.23}, "mean_basin_volumes_Å3": {"Li": 3.6, "Tb": 19.6, "Ge": 38.3}}, "structure": {"cell": {"a": 7.089, "c": 4.245}, "sites": [["Li", "3f", 0.2328, 0, 0], ["Tb", "3g", 0.5782, 0, 0.5], ["Ge", "1b", 0, 0, 0.5], ["Ge", "2c", "1/3", "2/3", 0]], "relaxed_in": "r²SCAN", "starting_structure": "a calculated one from the Materials Project"}, "ground_state": {"method": "r²SCAN", "program": "our DFT code", "energy_above_hull_meV_per_atom": 0, "magnetic_order_without_4f_moments": "none"}, "notes_on_the_results": {"notes": ["The remaining notes are on the crystal's structure and ground state.", "The ground state's bands, in r²SCAN, touch or overlap only slightly, and that functional can close a real gap."]}, "run_times": {"this_property": ["Our DFT code, r²SCAN single point with Bader charges (9 atoms, 588 k-points): 26 s on 4 vCPUs (AMD EPYC)."]}}